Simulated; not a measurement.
{"material": "amorphous Nb₆₂Ti₂₃Zr₁₅ oxide", "family": "optical oxide films and glasses", "design": {"base": "Nb", "second": "Zr", "second_percent": 15, "third": "Ti", "third_percent": 23, "fourth": null, "fourth_percent": 0}, "nominal_atomic_percent": {"Nb": 18.73, "O": 69.79, "Ti": 6.95, "Zr": 4.53}, "method": "One cell of this glass, which learned potentials quenched from the melt and DFT then relaxed. One cell's values scatter about the glass's. Springs kept the hot anions from pairing. So fast a quench leaves more disorder than a real glass has, and the composition may really crystallise or unmix. VASP then calculated the cells in r²SCAN+rVV10 at one k-point, without spin. A learned potential proposes how the ions follow a strain or a field, and directions in which it slides are pinned. That can leave one cell's modulus a fifth too high. The moduli are Voigt's averages, an upper bound. Neighbours are counted within 1.32 times the cation's usual distance to its three nearest anions, and their means are over the cations. The mean bond length averages each kind of bond's median. The formation energy is from the elements' crystals and molecules, with no correction. The electrons' responses are plain r²SCAN's. The spectrum is of independent electrons on a finer mesh, with the empty bands raised by HSE06's shift. Tauc's line is fitted where α is 30,000 to 200,000 per cm, and no gap is given where it ends well below the cells' lowest transitions. The index is at 633 nm, from ε∞ in a finite field, with that spectrum's dispersion.", "check_against_measurements": {"summary": "Against measurements on dense films and bulk glasses of oxides and oxynitrides, this method's mean error, and its root-mean-square error in a change, were: density 1% low and 5% (45 cases); Young's modulus 18% low and 21% (29 cases); index 1% high and 3% (34 cases); dielectric constant κ 3% low and 37% (76 cases); Tauc gap 13% low and 23% (31 cases, and 1 with no value). Over amorphous materials of all sorts, they were 1% high and 2% for 50 bond lengths, and 1% high and 13% for 53 coordination numbers. No formation energy or thermal conductivity was compared.", "properties": {"density": {"bar": "met", "least_change_taken_as_resolved": "12%"}, "Young's modulus": {"bar": "missed, with an error in a change of 21% (23% among films), against a bar of 11% and 64% for predicting no change", "least_change_taken_as_resolved": "26%"}, "refractive index": {"bar": "missed, with an error in a change of 4.1% among films, against a bar of 3.5% and 19% for predicting no change", "least_change_taken_as_resolved": "7%"}, "dielectric constant κ": {"bar": "missed, with an error in a change of 37% (45% among films), against a bar of 15% and 90% for predicting no change", "least_change_taken_as_resolved": "57%"}, "Tauc gap": {"bar": "missed, with an error in a change of 23%, against a bar of 9% and 39% for predicting no change", "least_change_taken_as_resolved": "26%"}, "mean bond length": {"bar": "missed, with an error in a change of 2.7% among films, against a bar of 2% and 22% for predicting no change", "least_change_taken_as_resolved": "4%"}, "mean coordination number": {"bar": "missed, with an error in a change of 13% (15% among films), against a bar of 10% and 69% for predicting no change", "least_change_taken_as_resolved": "17%"}}}, "atoms_in_the_cell": {"Nb": 18, "O": 69, "Ti": 7, "Zr": 5}, "density_g_per_cm3": 4.349, "youngs_modulus_gpa": 72.004, "mean_coordination": 5.667, "mean_bond_length_angstrom": 1.973, "formation_energy_ev_per_atom": -3.059, "static_dielectric_constant": 25.711, "refractive_index": 2.21, "tauc_gap_ev": 4.175, "bulk_modulus_gpa": 54.97, "shear_modulus_gpa": 28.09, "electronic_dielectric_constant": 4.637, "hse06_gap_between_levels_at_gamma_ev": 4.158, "failures": [], "structure_from_the_learned_potential": {"cubic_cell_side_angstrom": 11.155, "positions_angstrom": {"Nb": [[6.217, 2.841, 0.862], [7.634, 7.702, 8.196], [1.488, 9.553, 10.367], [1.047, 9.394, 5.06], [3.628, 1.35, 3.569], [6.779, 11.064, 2.871], [5.967, 7.624, 1.646], [8.265, 2.099, 5.46], [0.154, 3.141, 9.922], [2.393, 7.342, 3.048], [4.25, 7.814, 9.502], [3.308, 10.419, 6.942], [3.61, 4.699, 5.228], [10.759, 3.672, 4.775], [6.275, 4.656, 6.771], [9.303, 8.255, 0.082], [2.758, 4.654, 8.454], [10.009, 6.756, 5.352]], "O": [[5.064, 7.346, 11.133], [3.4, 9.27, 8.44], [0.857, 2.456, 5.565], [0.03, 7.942, 10.544], [2.698, 8.897, 5.919], [10.276, 1.662, 10.335], [5.171, 10.422, 6.681], [7.299, 0.989, 1.259], [8.302, 4.056, 1.359], [9.04, 8.006, 4.295], [0.567, 7.557, 4.734], [6.105, 3.309, 2.65], [7.099, 3.781, 5.298], [6.067, 9.361, 2.292], [9.283, 10.361, 0.248], [6.99, 1.413, 6.932], [7.842, 9.538, 7.139], [8.704, 10.643, 2.87], [5.407, 1.255, 9.28], [9.214, 6.961, 6.986], [5.174, 5.561, 5.096], [7.503, 8.02, 0.542], [9.01, 8.786, 9.239], [9.226, 5.327, 4.296], [8.231, 0.405, 9.174], [7.022, 3.79, 8.272], [0.381, 9.977, 8.929], [10.053, 8.571, 1.734], [8.9, 0.237, 5.736], [0.075, 5.203, 5.661], [4.539, 2.153, 0.541], [10.578, 1.212, 1.715], [9.534, 6.229, 0.244], [3.676, 3.413, 9.369], [4.928, 0.505, 2.564], [7.744, 6.42, 9.492], [9.54, 3.029, 6.347], [2.069, 9.165, 3.386], [1.256, 3.026, 8.328], [0.453, 3.572, 3.113], [4.537, 3.994, 6.986], [10.654, 0.984, 7.726], [2.076, 1.431, 2.565], [1.361, 6.643, 1.703], [2.901, 10.779, 10.519], [4.104, 7.397, 2.43], [10.919, 10.28, 3.786], [7.677, 2.524, 10.466], [1.365, 10.931, 6.243], [7.143, 9.787, 4.569], [2.328, 4.962, 6.658], [0.177, 4.01, 0.549], [2.776, 0.858, 7.979], [9.842, 4.206, 9.483], [3.919, 6.221, 8.655], [1.663, 2.168, 11.024], [2.581, 7.976, 10.518], [6.72, 1.016, 4.425], [5.95, 8.393, 8.788], [6.671, 6.443, 7.026], [2.558, 5.832, 4.146], [3.779, 3.114, 4.238], [3.485, 0.359, 5.042], [6.168, 4.453, 11.106], [0.801, 10.136, 0.846], [10.434, 9.328, 6.133], [1.396, 5.224, 9.662], [9.036, 2.757, 3.846], [6.789, 6.273, 2.601]], "Ti": [[8.721, 0.877, 10.882], [10.488, 10.449, 1.906], [9.129, 9.796, 4.552], [6.844, 10.738, 6.119], [6.926, 1.857, 8.753], [0.748, 2.392, 1.645], [1.056, 1.475, 7.106]], "Zr": [[8.179, 4.736, 10.556], [0.403, 6.091, 0.069], [9.758, 10.317, 7.88], [3.462, 1.498, 10.098], [7.689, 4.517, 3.149]]}}, "structure_relaxed_by_dft": {"cubic_cell_side_angstrom": 11.085, "positions_angstrom": {"Nb": [[6.165, 2.864, 0.906], [7.542, 7.712, 8.113], [1.473, 9.473, 10.279], [1.019, 9.403, 4.95], [3.342, 1.285, 3.53], [6.699, 11.025, 2.9], [5.865, 7.601, 1.748], [8.331, 2.068, 5.474], [0.185, 3.161, 9.672], [2.298, 7.323, 3.077], [4.223, 7.725, 9.519], [3.212, 10.263, 6.918], [3.624, 4.654, 5.142], [10.727, 3.72, 4.68], [6.253, 4.556, 6.808], [9.135, 8.121, 11.01], [2.857, 4.562, 8.363], [10.021, 6.793, 5.354]], "O": [[5.048, 7.268, 0.058], [3.254, 9.096, 8.381], [0.914, 2.435, 5.405], [0.025, 7.9, 10.393], [2.667, 8.8, 5.791], [10.248, 1.731, 10.186], [5.06, 10.416, 6.603], [7.232, 1.038, 1.354], [8.247, 4.08, 1.396], [8.957, 7.881, 4.17], [0.659, 7.525, 4.527], [6.033, 3.373, 2.676], [7.146, 3.746, 5.346], [5.936, 9.378, 2.306], [9.151, 10.253, 0.205], [7.006, 1.433, 6.942], [7.768, 9.506, 7.111], [8.584, 10.473, 2.834], [5.489, 1.134, 9.346], [9.071, 6.88, 6.918], [5.22, 5.466, 5.05], [7.447, 8.038, 0.663], [8.968, 8.795, 9.127], [9.248, 5.307, 4.271], [8.335, 0.45, 9.133], [7.053, 3.765, 8.313], [0.348, 10.028, 8.903], [10.016, 8.464, 1.629], [8.95, 0.2, 5.784], [0.157, 5.253, 5.607], [4.476, 2.15, 0.622], [10.213, 1.199, 1.497], [9.544, 6.169, 0.278], [3.767, 3.313, 9.293], [4.834, 0.572, 2.721], [7.833, 6.56, 9.558], [9.603, 3.069, 6.296], [2.041, 9.194, 3.273], [1.371, 3.078, 8.105], [0.371, 3.532, 2.97], [4.529, 3.845, 6.924], [10.643, 1.173, 7.721], [1.861, 1.379, 2.396], [1.362, 6.623, 1.681], [2.977, 10.616, 10.468], [4.069, 7.391, 2.539], [10.791, 10.253, 3.739], [7.701, 2.502, 10.502], [1.167, 10.723, 6.383], [7.063, 9.722, 4.597], [2.465, 5.125, 6.598], [0.142, 3.98, 0.434], [2.765, 0.823, 7.907], [9.811, 4.263, 9.328], [4.025, 6.115, 8.688], [1.639, 2.154, 10.836], [2.539, 7.833, 10.487], [6.756, 1.021, 4.491], [5.888, 8.401, 8.782], [6.537, 6.367, 7.134], [2.565, 5.686, 4.014], [3.683, 2.981, 4.236], [3.101, 0.257, 4.985], [6.139, 4.442, 11.011], [0.772, 10.133, 0.772], [10.341, 9.031, 6.0], [1.49, 5.137, 9.577], [9.011, 2.715, 3.833], [6.745, 6.275, 2.674]], "Ti": [[8.835, 0.953, 11.073], [10.347, 10.225, 1.845], [9.007, 9.643, 4.53], [6.755, 10.74, 6.123], [7.0, 1.782, 8.807], [0.57, 2.359, 1.463], [1.109, 1.488, 6.984]], "Zr": [[8.168, 4.734, 10.513], [0.488, 6.08, 0.007], [9.696, 10.408, 7.865], [3.5, 1.433, 10.077], [7.639, 4.539, 3.204]]}}, "run_times": ["melt and quench on the learned potential PET-MAD-S 1.6, 6 runs (96 to 103 atoms): 3,389 to 4,074 s each on 4 vCPUs (Intel Xeon).", "r²SCAN+rVV10 relaxation in VASP, 6 runs (96 to 103 atoms): 526 to 2,192 s each on 16 vCPUs (AMD EPYC, Intel Xeon).", "r²SCAN response to a field in VASP, 4 runs (99 to 103 atoms): 1,895 to 3,847 s each on 16 vCPUs (AMD EPYC, Intel Xeon).", "r²SCAN+rVV10 force constants in VASP, 4 runs (99 to 103 atoms): 684 to 1,448 s each on 16 vCPUs (AMD EPYC, Intel Xeon).", "r²SCAN+rVV10 elastic constants in VASP, 6 runs (96 to 103 atoms): 783 to 1,351 s each on 16 vCPUs (AMD EPYC, Intel Xeon).", "HSE06 levels in VASP, 4 runs (99 to 103 atoms): 245 to 309 s each on 16 vCPUs (AMD EPYC, Intel Xeon).", "r²SCAN optical spectrum in VASP, 4 runs (99 to 103 atoms): 691 to 1,161 s each on 16 vCPUs (AMD EPYC, Intel Xeon)."]}